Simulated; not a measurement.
{"formula": "Ba2CmRuO6", "space_group": "Fm-3m", "property": "refractive index and optical absorption", "method": {"name": "r²SCAN by independent particles, moved to HSE06's gap, without excitons, local fields, phonons or spin–orbit coupling", "program": "dft", "known_error": "In our test on PbTe, whose gap spin–orbit coupling nearly closes, this method falsely made it a solar cell of 28% efficiency."}, "notes": ["The onsets share the error of HSE06's gap. We have no test on such magnets, and in our tests on four magnetic dioxides of actinides HSE06 missed the measured gap by 0.3 eV on average.", "The remaining notes are on the crystal's structure and ground state.", "Nearly all the compounds of Cm from which the hull is built are copies of like elements' compounds, so a missing competing phase is likelier than usual.", "With spin–orbit coupling a gap in r²SCAN is usually too narrow, so it needn't be nearer the real one than the gap without.", "The magnetic orders were compared without spin–orbit coupling, which is strong on Ru, and can change which is lowest.", "r²SCAN can choose the wrong magnetic order, or give one to a crystal that really has none."], "caution": "Some of these results are doubtful; see the notes after them.", "structure": {"cell": {"a": 8.452}, "sites": [["Ba", "8c", 0.25, 0.25, 0.25], ["Cm", "4a", 0, 0, 0], ["Ru", "4b", 0.5, 0.5, 0.5], ["O", "24e", 0.2682, 0, 0]], "relaxed_in": "r²SCAN", "starting_structure": "a guess, made by putting other elements into another crystal's structure, with its cell estimated from like compounds, by learned potentials and a fit to DFT's volumes"}, "values": {"refractive_index_at_long_wavelengths": 2.58, "electronic_permittivity": 6.66, "refractive_index_at_589_nm": 2.45, "abbe_number": null, "onset_of_direct_absorption_at_1_per_μm_eV": 1.65, "onset_above_band_gap_eV": 0.16, "onset_of_direct_absorption_at_10_per_μm_eV": 1.7, "direct_absorption_at_589_nm_per_μm": 15, "efficiency_of_an_ideal_solar_cell_0.5_μm_thick_by_direct_absorption_percent": 26.3}, "ground_state": {"method": "r²SCAN", "program": "dft", "energy_above_hull_meV_per_atom": 0, "magnetic_order": "ferrimagnetic"}, "notes_on_the_results": {"notes": ["Spin–orbit coupling takes much of r²SCAN's gap, so this spectrum, which lacks it, may be far from the real one.", "Every transition is moved up by 1.12 eV, which makes the least direct gap 1.65 eV, as in HSE06. The band gap in HSE06 is 1.49 eV, and without phonons nothing is absorbed between the two.", "The transition across r²SCAN's least direct gap, at X, is weak: its Kane energy 2|p|²/m is 0.82 eV, as a mean over polarisations. That is summed over the 2 transitions within about 0.03 eV of the lowest. The first transition at that point whose mean Kane energy is 1 eV or more lies 2.71 eV higher. But absorption is strong just above that gap, so the transition across the least direct gap doesn't describe the edge.", "Up to 9 eV, the mean ε₂, smoothed by 0.1 eV, has 5 peaks, of which the lowest in energy and the most prominent are 5.4 at 1.9 eV, 4.0 at 3.0 eV, 3.9 at 5.4 eV and 4.7 at 6.3 eV.", "Light of 589 nm lies above the direct gap, so the index there is the real part of a complex one, which we haven't tested and which can change fast with the wavelength. The index doesn't rise from 656 nm to 486, where it is 2.74 and 2.72, so it has no Abbe number.", "Sunlight (AM1.5G) offers 29.5 mA/cm² above the band gap of 1.49 eV, of which a film 500 nm thick on a mirror, with no reflection at its front, absorbs 24.2 by direct transitions. With only the radiative loss of a perfect absorber with that gap, a film's efficiency would be 26.3%. That is as uncertain as the absorption near the edge.", "The shift exceeds the gap that it corrects, so the strength of the absorption near the edge is uncertain. Where that absorption is strong, the index is uncertain too, even at long wavelengths. In a magnet one shift for all transitions is crude, and those within an ion's own shell, which colour many such crystals, are missing. With Cm, spin–orbit coupling could lower the edge by anything from almost nothing to about 1.2 eV, and no value from this spectrum is corrected for that. If p, d or f levels of Cm form a band edge, spin–orbit coupling mixes them, which can brighten a weak or forbidden transition, though not one that parity forbids. r²SCAN misplaces the f levels of Cm, so the transitions from or to them are unreliable.", "HSE06 can hold up moments and open a false gap in a compound of a 4d or 5d metal that is really a metal, as many ruthenates and molybdates are.", "The remaining notes are on the crystal's structure and ground state.", "Without a U, the gap in r²SCAN of a compound with moments on an open d shell can be several times too narrow."]}, "run_times": {"this_property": ["HSE06 single point (10 atoms, 4×4×4 k-mesh, spin-polarised): 30 s on 16 vCPUs (Intel Xeon).", "r²SCAN single point with independent-particle optics, 2 runs (10 atoms, 7×7×7 k-mesh, spin-polarised): 23 s (1 k-point for the optics, 41 empty bands) and 2.8 min (60 empty bands, k·p interpolation between the k-points) on 4 vCPUs (AMD EPYC).", "Together these used 21 vCPU-minutes."]}}